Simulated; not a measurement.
{"material": "HfO2 with La on 12.5% of the cation sites and Nb on 12.5% of the cation sites, stress-free", "wanted": "its permittivity, stiffness and piezoelectric constants", "series": ["Fluorite oxides with 4 La on cation sites and 4 Nb on cation sites, in a cell of 32 formula units, stress-free: the host changes", "HfO2 with 4 X on cation sites and 4 Nb on cation sites, in a cell of 32 formula units, stress-free: the element X changes", "HfO2 with n La on cation sites and n Nb on cation sites, in a cell of 32 formula units, stress-free: the number n changes"], "method": "Plane-wave PAW DFT in our DFT code, at 0 K, in a neutral periodic cell of 32 formula units, Hf24La4Nb4O64, with a smooth cutoff centred at 570 eV (510 in HSE06). Structures were searched with the learned potential PET-MAD, and relaxed on the forces of r²SCAN+rVV10. The cations are in one fixed quasi-random arrangement. The search for the tetragonal phase leans against forms in which Hf and Zr lose their eighth bond, so such a form can lie lower. The cell's edges are relaxed and its angles held, but for the monoclinic one. Values in r²SCAN, PBEsol, LDA and HSE06 are each relaxed again in that functional, on its own lattice. Gaps are between the last filled and the first empty level on four k-points that include Γ, after a search for lower electronic states. Optical permittivities and Born charges are by perturbation theory, on k-points that our DFT code refines. The ions' harmonic response, the stiffness and the Berry phases are by finite differences on the k-point (¼, ¼, ¼), and in HSE06 on those four points.", "definitions": "Permittivities are relative and at fixed strain, stiffnesses are at fixed field, and piezoelectric constants are the proper ones. All are those of one domain, with no part from moving walls, hopping defects or a change of phase. Axes 1, 2 and 3 are x, y and z, which lie along or near each cell's a, b and c. In the polar phase a is the long axis, and c points along the polarisation as counted from the fluorite structure. The tetragonal phase has a cell like the fluorite's, and its fourfold axis is that of its largest shift, which is usually a. d33f is along c, with the plane across it clamped. A mean is a third of the trace. The effective polar frequency is that at which one vibration with all the Born charges' strength would give the ions' part of the permittivity. The shifts are means along axis 3, for a field or a strain along it, and linearity is tested only there. Coordinations are Hoppe's effective ones.", "known_errors": ["Mean errors of r²SCAN+rVV10 against measurements at room temperature, with marks that were set beforehand: monoclinic and polar fluorites' static permittivity, 17% on 4 values (mark 25%); bulk yttria-stabilised zirconia's static permittivity, 21% on 4 values (mark 20%) and 44% on 1 change with doping, which misses; doped tetragonal and cubic films' static permittivity, 41% on 6 values (mark 25%), which misses; yttria-stabilised zirconia's optical permittivity, 9% on 1 value (mark 10%).", "For HfO2 and its alloys alone, the sizes were off by these amounts: static permittivity −31 to +145% (8 values).", "For ZrO2 and its alloys alone, the sizes were off by these amounts: static permittivity −11 to +27% (6 values); optical permittivity +9% (1 value).", "Laboratories differ by up to about half on these permittivities. Stiffnesses, piezoelectric constants, strained films and uncompensated vacancies weren't checked against measurements.", "Against denser k-meshes, in one or two doped cells, the semilocal permittivities, stiffnesses and e33 moved by 0.2% at most, and the shears' e by under 2%, but the one k-point splits tetragonal HfO2's two equal principal values by up to 6%.", "In 16 polar cells VASP, along our DFT code's patterns of shifts, differed on average by 2.9% in the ions' part of ε33, 3.7% in e33 and 0.6% in C33.", "In 3 doped hafnias, the standard deviation between two or three quasi-random arrangements was 0 to 2% in the monoclinic phase's mean static permittivity, 1 to 5% in the polar one's, 18 to 39% in the tetragonal one's and 7 to 43% in e33.", "In 5 doped zirconias, the standard deviation between two or three quasi-random arrangements was 0 to 1% in the monoclinic phase's mean static permittivity, 1 to 10% in the polar one's, 2 to 7% in the tetragonal one's and 3 to 32% in e33."], "doubts": ["Some of these results are doubtful; see the notes after them."], "phases": {"polar orthorhombic (Pca2₁)": {"mean_static_permittivity": {"r²SCAN+rVV10": 27.8, "PBEsol": 30.7, "LDA": 27.2}, "static_permittivity_11_22_33": {"r²SCAN+rVV10": [22.6, 28.5, 32.3], "PBEsol": [24.0, 31.1, 37.0], "LDA": [22.7, 28.5, 30.6]}, "mean_optical_permittivity": {"r²SCAN+rVV10": 4.94, "PBEsol": 5.38, "LDA": 5.42}, "e33_C_per_m2": {"r²SCAN+rVV10": -3.06, "PBEsol": -3.31, "LDA": -2.71}, "e31_C_per_m2": {"r²SCAN+rVV10": -3.09, "PBEsol": -3.19, "LDA": -1.86}, "e32_C_per_m2": {"r²SCAN+rVV10": -1.78, "PBEsol": -1.66, "LDA": -1.26}, "e15_C_per_m2": {"r²SCAN+rVV10": -0.39, "PBEsol": -0.36, "LDA": -0.2}, "e24_C_per_m2": {"r²SCAN+rVV10": 0.8, "PBEsol": 0.89, "LDA": 0.91}, "d33_pm_per_V": {"r²SCAN+rVV10": -8.4, "PBEsol": -9.9, "LDA": -8.1}, "d31_pm_per_V": {"r²SCAN+rVV10": -11.6, "PBEsol": -13.3, "LDA": -3.3}, "d32_pm_per_V": {"r²SCAN+rVV10": 1.0, "PBEsol": 2.0, "LDA": 0.8}, "d15_pm_per_V": {"r²SCAN+rVV10": -5.2, "PBEsol": -5.3, "LDA": -2.7}, "d24_pm_per_V": {"r²SCAN+rVV10": 11.0, "PBEsol": 14.7, "LDA": 11.4}, "d33f_pm_per_V": {"r²SCAN+rVV10": -10.23, "PBEsol": -11.57, "LDA": -8.74}, "C11_C22_C33_GPa": {"r²SCAN+rVV10": [250, 357, 302], "PBEsol": [241, 345, 293], "LDA": [328, 374, 316]}, "C23_C13_C12_GPa": {"r²SCAN+rVV10": [116, 61, 107], "PBEsol": [115, 61, 106], "LDA": [133, 102, 146]}, "C44_C55_C66_GPa": {"r²SCAN+rVV10": [81, 68, 109], "PBEsol": [72, 60, 102], "LDA": [83, 76, 117]}, "Hill_bulk_and_shear_moduli_GPa": {"r²SCAN+rVV10": [157, 90], "PBEsol": [151, 82], "LDA": [196, 96]}, "gap_eV": {"r²SCAN+rVV10": 3.41, "PBEsol": 3.02, "LDA": 2.98}, "lattice_constants_A": {"r²SCAN+rVV10": [5.289, 5.092, 5.116], "PBEsol": [5.282, 5.087, 5.115], "LDA": [5.222, 5.049, 5.066]}, "no_value": {"r²SCAN": "It relaxed to a structure nearer to the Pbcn phase. It ended 0.21 Å rms from the pure Pbcn phase, with 1 atom over 0.7 Å from its sites, and 14% of the way to the polar phase.", "HSE06": "It relaxed to a structure nearer to the Pbcn phase. It ended 0.20 Å rms from the pure Pbcn phase, with 1 atom over 0.7 Å from its sites, and 11% of the way to the polar phase."}, "what_explains_them_in_r²SCAN+rVV10": {"volume_per_cation_site_A3": 34.45, "density_g_per_cm3": 9.393, "by_element": {"La": {"coordination": 6.8, "bond_A": 2.371, "bader_charge_e": 2.14, "mean_born_charge_e": 4.32, "shift_against_O_pm_per_MV_per_cm": 1.65, "shift_against_O_pm_per_percent_of_strain": -3.1}, "Hf": {"coordination": 6.6, "bond_A": 2.136, "bader_charge_e": 2.73, "mean_born_charge_e": 5.27, "shift_against_O_pm_per_MV_per_cm": 1.2, "shift_against_O_pm_per_percent_of_strain": -1.86}, "Nb": {"coordination": 6.0, "bond_A": 2.02, "bader_charge_e": 2.86, "mean_born_charge_e": 6.2, "shift_against_O_pm_per_MV_per_cm": 1.24, "shift_against_O_pm_per_percent_of_strain": -2.38}, "O": {"coordination": 3.1, "bond_A": 2.127, "bader_charge_e": -1.34, "mean_born_charge_e": -2.63}}, "largest_shear_stress_that_the_held_shape_leaves_GPa": 0.6, "anions'_mean_polar_shift_A": 0.276, "effective_polar_frequency_per_cm": 266, "ions'_part_of_the_permittivity_33": {"linear": 27.4, "between fields of ±1 MV/cm": 28.4}, "with_the_ions_clamped": {"e33_C_per_m2": 0.62, "C33_GPa": 425}, "ions'_part_of_e33_C_per_m2": {"linear": -3.67, "between strains of ±0.5%": -3.76}}}, "tetragonal (P4₂/nmc)": {"mean_static_permittivity": {"r²SCAN+rVV10": 40.8, "r²SCAN": 29.2, "PBEsol": 42.3, "LDA": 35.9, "HSE06": 28.3}, "static_permittivity's_principal_values": {"r²SCAN+rVV10": [24.7, 44.5, 53.1], "r²SCAN": [20.0, 30.5, 37.2], "PBEsol": [26.9, 45.8, 54.3], "LDA": [26.8, 39.2, 41.6], "HSE06": [19.8, 29.6, 35.5]}, "mean_optical_permittivity": {"r²SCAN+rVV10": 4.88, "r²SCAN": 4.8, "PBEsol": 5.32, "LDA": 5.37, "HSE06": 4.49}, "Hill_bulk_and_shear_moduli_GPa": {"r²SCAN+rVV10": [181, 40]}, "gap_eV": {"r²SCAN+rVV10": 3.57, "r²SCAN": 3.5, "PBEsol": 3.17, "LDA": 3.13, "HSE06": 4.72}, "lattice_constants_A": {"r²SCAN+rVV10": [5.144, 5.216, 5.135], "r²SCAN": [5.159, 5.298, 5.14], "PBEsol": [5.14, 5.201, 5.129], "LDA": [5.097, 5.14, 5.087], "HSE06": [5.156, 5.291, 5.137]}, "share_of_Hf_and_Zr_with_eight_bonds_of_those_that_vacancies_allow": {"r²SCAN+rVV10": 0.71, "r²SCAN": 0.33, "PBEsol": 0.71, "LDA": 0.67, "HSE06": 0.33}, "what_explains_them_in_r²SCAN+rVV10": {"volume_per_cation_site_A3": 34.44, "density_g_per_cm3": 9.393, "by_element": {"La": {"coordination": 7.9, "bond_A": 2.426, "bader_charge_e": 2.16, "mean_born_charge_e": 4.29, "shift_against_O_pm_per_MV_per_cm": 1.66}, "Hf": {"coordination": 6.6, "bond_A": 2.142, "bader_charge_e": 2.74, "mean_born_charge_e": 5.31, "shift_against_O_pm_per_MV_per_cm": 2.09}, "Nb": {"coordination": 4.4, "bond_A": 1.923, "bader_charge_e": 2.83, "mean_born_charge_e": 5.95, "shift_against_O_pm_per_MV_per_cm": 1.5}, "O": {"coordination": 3.0, "bond_A": 2.123, "bader_charge_e": -1.34, "mean_born_charge_e": -2.63}}, "largest_shear_stress_that_the_held_shape_leaves_GPa": 0.8, "anions'_mean_tetragonal_shift_along_a_b_c_A": [0.12, 0.25, 0.1], "effective_polar_frequency_per_cm": 210, "ions'_part_of_the_permittivity_33": {"linear": 46.2, "between fields of ±1 MV/cm": 47.1}}}, "monoclinic (P2₁/c)": {"mean_static_permittivity": {"r²SCAN+rVV10": 21.5, "r²SCAN": 22.2, "PBEsol": 22.0, "LDA": 20.8, "HSE06": 21.6}, "static_permittivity's_principal_values": {"r²SCAN+rVV10": [17.1, 21.7, 25.8], "r²SCAN": [17.4, 22.5, 26.8], "PBEsol": [17.5, 22.8, 25.8], "LDA": [16.5, 21.7, 24.3], "HSE06": [17.0, 21.7, 26.2]}, "mean_optical_permittivity": {"r²SCAN+rVV10": 4.77, "r²SCAN": 4.73, "PBEsol": 5.22, "LDA": 5.28, "HSE06": 4.4}, "Hill_bulk_and_shear_moduli_GPa": {"r²SCAN+rVV10": [193, 57]}, "gap_eV": {"r²SCAN+rVV10": 3.18, "r²SCAN": 3.23, "PBEsol": 2.72, "LDA": 2.65, "HSE06": 4.45}, "lattice_constants_A": {"r²SCAN+rVV10": [5.379, 5.168, 5.214], "r²SCAN": [5.401, 5.186, 5.223], "PBEsol": [5.316, 5.157, 5.246], "LDA": [5.233, 5.104, 5.214], "HSE06": [5.401, 5.192, 5.217]}, "what_explains_them_in_r²SCAN+rVV10": {"angles_deg": [90.0, 90.0, 98.8], "volume_per_cation_site_A3": 35.8, "density_g_per_cm3": 9.037, "by_element": {"La": {"coordination": 6.6, "bond_A": 2.347, "bader_charge_e": 2.13, "mean_born_charge_e": 4.29, "shift_against_O_pm_per_MV_per_cm": 0.53}, "Hf": {"coordination": 6.6, "bond_A": 2.129, "bader_charge_e": 2.72, "mean_born_charge_e": 5.21, "shift_against_O_pm_per_MV_per_cm": 0.66}, "Nb": {"coordination": 5.9, "bond_A": 2.025, "bader_charge_e": 2.86, "mean_born_charge_e": 6.15, "shift_against_O_pm_per_MV_per_cm": 0.71}, "O": {"coordination": 3.2, "bond_A": 2.129, "bader_charge_e": -1.33, "mean_born_charge_e": -2.61}}, "largest_shear_stress_that_the_held_shape_leaves_GPa": 1.3, "effective_polar_frequency_per_cm": 306, "ions'_part_of_the_permittivity_33": {"linear": 17.0, "between fields of ±1 MV/cm": 17.0}}}}, "changes": {"from": "HfO2, stress-free", "the polar phase's mean static permittivity": {"r²SCAN+rVV10": 6.9, "PBEsol": 8.4, "LDA": 6.1, "methods_agree_on_the_sign": "yes"}, "the polar phase's e33, in C/m²": {"r²SCAN+rVV10": -1.66, "PBEsol": -1.97, "LDA": -1.24, "methods_agree_on_the_sign": "yes"}, "the polar phase's d33 with its plane clamped, in pm/V": {"r²SCAN+rVV10": -6.81, "PBEsol": -8.15, "LDA": -5.1, "methods_agree_on_the_sign": "yes"}, "the tetragonal phase's mean static permittivity": {"r²SCAN+rVV10": -38.8, "r²SCAN": -92.9, "PBEsol": -43.1, "LDA": -20.3, "HSE06": -53.0, "methods_agree_on_the_sign": "yes"}, "the monoclinic phase's mean static permittivity": {"r²SCAN+rVV10": 4.2, "r²SCAN": 4.6, "PBEsol": 3.8, "LDA": 3.3, "HSE06": 4.6, "methods_agree_on_the_sign": "yes"}}, "r²SCAN+rVV10_structure_of_the_polar_phase": {"cell_A": [[10.577, 0.0, 0.0], [0.0, 10.185, 0.0], [0.0, 0.0, 10.232]], "fractional_positions": {"La": "0.9943 0.9979 0.9934; 0.5067 0.7521 0.7429; 0.4902 0.4994 0.4961; 0.2474 0.2502 0.0073", "Hf": "0.9804 0.9955 0.4992; 0.0095 0.7551 0.7448; 0.0121 0.7573 0.2472; 0.9876 0.4932 0.0003; 0.9800 0.4960 0.4995; 0.0147 0.2604 0.7444; 0.0134 0.2621 0.2592; 0.7616 0.9908 0.7505; 0.7661 0.9910 0.2480; 0.7368 0.7607 0.0037; 0.7342 0.7685 0.4939; 0.7689 0.4915 0.2407; 0.7325 0.2562 0.9943; 0.7356 0.2558 0.4974; 0.4824 0.9791 0.0032; 0.4844 0.9957 0.5014; 0.5204 0.7608 0.2547; 0.4885 0.4931 0.0057; 0.5118 0.2565 0.7493; 0.2616 0.9915 0.7483; 0.2612 0.9885 0.2571; 0.2383 0.7503 0.0011; 0.2290 0.7658 0.5045; 0.2308 0.2625 0.5035", "Nb": "0.7686 0.4880 0.7529; 0.5245 0.2494 0.2450; 0.2631 0.4884 0.7580; 0.2634 0.4968 0.2519", "O": "0.8614 0.8421 0.8638; 0.8809 0.8599 0.6219; 0.8666 0.8597 0.3735; 0.8733 0.8454 0.1308; 0.9331 0.5810 0.8099; 0.8030 0.5943 0.5790; 0.9317 0.5933 0.3233; 0.8218 0.5895 0.0663; 0.8597 0.3602 0.8720; 0.8859 0.3617 0.6226; 0.8593 0.3623 0.3754; 0.8897 0.3600 0.1241; 0.9132 0.1041 0.8026; 0.8139 0.0930 0.5638; 0.9287 0.0936 0.3237; 0.8011 0.0960 0.0771; 0.6257 0.8972 0.8816; 0.6357 0.9146 0.6175; 0.6188 0.9065 0.3696; 0.6306 0.8928 0.1268; 0.6928 0.6350 0.8256; 0.5551 0.7066 0.5210; 0.6862 0.6572 0.3136; 0.5735 0.6565 0.0689; 0.6128 0.3940 0.8722; 0.6496 0.3883 0.6337; 0.6149 0.3791 0.3557; 0.6430 0.3890 0.1177; 0.6709 0.1566 0.8242; 0.5627 0.1690 0.5668; 0.6815 0.1588 0.3164; 0.5584 0.1611 0.0786; 0.3581 0.8674 0.8822; 0.3677 0.8722 0.6166; 0.3658 0.8627 0.3741; 0.3914 0.8329 0.1218; 0.4111 0.5863 0.8446; 0.3085 0.6086 0.6038; 0.4208 0.5963 0.2955; 0.3089 0.5763 0.0738; 0.3715 0.3644 0.8650; 0.3705 0.3535 0.6313; 0.3449 0.3655 0.3691; 0.4052 0.3646 0.1412; 0.4214 0.0991 0.8326; 0.3177 0.0992 0.5731; 0.4361 0.1076 0.3248; 0.3251 0.0623 0.0893; 0.1249 0.8689 0.8624; 0.1259 0.8987 0.6215; 0.1106 0.8874 0.3760; 0.1478 0.8758 0.1351; 0.1757 0.6382 0.8243; 0.0611 0.6641 0.5660; 0.1832 0.6483 0.3264; 0.0633 0.6626 0.0672; 0.1136 0.3944 0.8711; 0.1348 0.4024 0.6295; 0.1084 0.3948 0.3847; 0.1313 0.4170 0.1420; 0.1585 0.1410 0.8169; 0.0626 0.1668 0.5668; 0.1819 0.1553 0.3286; 0.0635 0.1744 0.0957"}}, "notes_on_the_results": {"doubts": ["In every method the tetragonal cell has distorted with the cell's own period, and only 33 to 71% of the Hf and Zr that could have eight bonds keep them. That can halve its permittivity."]}, "run_times": ["one phase's search with PET-MAD, and its r²SCAN+rVV10 relaxations in our DFT code, 6 runs (96 atoms): 219 to 923 s each on 8 vCPUs (AMD EPYC).", "r²SCAN+rVV10 relaxations and responses to fields and strains, for 3 phases, in our DFT code (96 atoms): 4,648 s on 16 vCPUs (AMD EPYC).", "the phases relaxed again in r²SCAN, in our DFT code, with steps from PET-MAD (96 atoms): 783 s on 8 vCPUs (AMD EPYC).", "r²SCAN relaxations and responses to fields and strains, for 2 phases, in our DFT code (96 atoms): 1,226 s on 16 vCPUs (AMD EPYC).", "the phases relaxed again in PBEsol, in our DFT code, with steps from PET-MAD (96 atoms): 149 s on 8 vCPUs (AMD EPYC).", "PBEsol relaxations and responses to fields and strains, for 3 phases, in our DFT code (96 atoms): 1,488 s on 16 vCPUs (AMD EPYC).", "the phases relaxed again in LDA, in our DFT code, with steps from PET-MAD (96 atoms): 271 s on 8 vCPUs (AMD EPYC).", "LDA relaxations and responses to fields and strains, for 3 phases, in our DFT code (96 atoms): 1,280 s on 16 vCPUs (AMD EPYC).", "HSE06 relaxations and responses to fields and strains, for 3 phases, in our DFT code (96 atoms): 574 s on one H200."]}